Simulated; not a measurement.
{"formula": "CaAu2ZnAl2", "space_group": "P-3m1", "property": "plasma frequency and Fermi velocity", "method": {"name": "r²SCAN", "program": "The DFT code and BoltzTraP2 26.3.1", "known_error": "In our tests on 28 metals, its plasma frequencies missed the measured ones by 13% in the median and were mostly too high, most of all in the magnets Fe and FeSn, at 1.7 and 2.6 times the measured."}, "notes": ["BoltzTraP2 interpolated the bands from 238 irreducible k-points. The sums over the Fermi surface are at 300 K, without spin–orbit coupling. The plasma frequency is Drude's, unscreened. All electrons are taken to have one mean free path λ, which isn't calculated. Correlations that make electrons heavier are left out."], "structure": {"cell": {"a": 4.365, "c": 7.064}, "sites": [["Ca", "1a", 0, 0, 0], ["Au", "2d", "1/3", "2/3", 0.2937], ["Zn", "1b", 0, 0, 0.5], ["Al", "2d", "1/3", "2/3", 0.6816]], "relaxed_in": "r²SCAN", "starting_structure": "a calculated one from the Alexandria database"}, "values": {"plasma_frequency_eV": 6.27, "rms_fermi_velocity_1e5_m_per_s": 10.3, "resistivity_times_mean_free_path_1e-16_ohm_m2": 13.6, "lowest_plasma_frequency_eV": 2.99, "highest_plasma_frequency_eV": 7.38, "resistivity_times_mean_free_path_along_best_axis_1e-16_ohm_m2": 10.2, "resistivity_times_mean_free_path_along_worst_axis_1e-16_ohm_m2": 41.6}, "ground_state": {"method": "r²SCAN", "program": "dft", "energy_above_hull_meV_per_atom": 68, "magnetic_order": "none"}, "notes_on_the_results": {"notes": ["The plasma frequency is 7.38 eV in the ab plane and 2.99 along c, with a root mean square of 6.27. On their own k-mesh, these sums have 0.27 states per eV and atom at the Fermi level.", "The resistivity times λ is 10.2 × 10⁻¹⁶ Ω m² in the ab plane and 41.6 along c, with a harmonic mean of 13.6."]}, "run_times": {"this_property": ["r²SCAN single point with band energies, 2 runs (6 atoms, 450 k-points): 10 s (bands at 82 k-points) and 18 s (bands at 238 k-points) on 4 vCPUs (Intel Xeon).", "r²SCAN single point with band energies (6 atoms, 450 k-points, bands at 320 k-points): 13 s on 16 vCPUs (Intel Xeon).", "BoltzTraP2, band interpolation and Boltzmann transport, 2 runs (6 atoms, 5 bands): 11 s (82 irreducible k-points) and 11 s (238 irreducible k-points) on 4 vCPUs (Intel Xeon).", "Together these used 6.8 vCPU-minutes."]}}